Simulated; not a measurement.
{"formula": "ThGeO4", "space_group": "I4_1/a", "property": "lattice thermal conductivity", "of": {"temperature_K": 600}, "method": {"name": "the phonons' Boltzmann equation with three-phonon, four-phonon and isotope scattering, and wave-like tunnelling between branches, on forces from r²SCAN", "program": "The DFT code, phono3py 4.13 and FourPhonon 1.3, with our own scripts for the force constants", "known_error": "In our test of r²SCAN near 300 K on 44 crystals that are bonded in three dimensions, it lay typically 13% above single crystals' measured values and 50% above polycrystals', and one in ten was off by a factor of 2."}, "notes": ["The crystal is taken as perfectly ordered, and any mixing of its elements on one kind of site, as in a solid solution, would usually lower the conductivity, and greatly if their masses differ widely.", "The conductivity is a mean over directions, for the perfect lattice as it is at 0 K, whether or not that survives to this temperature.", "The force constants were fitted to the forces in 118 randomly displaced supercells, with Born charges found by perturbation theory with r²SCAN.", "The strongest bonds set the cubic forces' share, which says little of a loosely held atom.", "The carriers' medians are weighted by the heat that each mode carries, and that of the free path needn't be the product of the other two. These medians follow whichever modes still carry the heat, so more scattering can raise them.", "Branches are counted from the lowest at each wavevector.", "The phonons' mesh has 810 wavevectors, and a listed mode's share of the heat is that of all its equivalent wavevectors together. The modes nearest Γ also stand for the longer waves that the mesh misses, so their shares, and those of the lowest frequencies, depend on the mesh.", "Tunnelling between branches is in the conductivity, and is left out of the shares of the heat and of the medians.", "Wavevectors q are in the reciprocal axes of the conventional cell.", "The vibrations are calculated without spin–orbit coupling, which can shift them with such heavy atoms.", "The remaining notes are on the crystal's structure and ground state.", "The gap in r²SCAN is typically 20 to 30% too narrow, by our tests."], "structure": {"origin_choice": 2, "cell": {"a": 5.152, "c": 11.546}, "sites": [["Th", "4a", 0, 0.25, 0.125], ["Ge", "4b", 0, 0.25, 0.625], ["O", "16f", 0.1486, 0.0044, 0.2962]], "relaxed_in": "r²SCAN", "starting_structure": "a calculated one from the Materials Project"}, "values": {"conductivity_W_per_m_K": 4.4, "conductivity_by_axis_W_per_m_K": {"a": 4.6, "b": 4.6, "c": 3.9}, "isotopically_pure_conductivity_W_per_m_K": 4.4, "conductivity_in_100_nm_grains_W_per_m_K": 3.2, "conductivity_by_axis_within_one_100_nm_grain_W_per_m_K": {"a": 3.4, "b": 3.4, "c": 2.9}, "frequency_below_which_heat_is_carried_in_100_nm_grains_cm-1": {"50%": 71, "90%": 336}, "percent_of_heat_by_the_lowest_three_branches_in_100_nm_grains": 63, "lattice_thermal_diffusivity_mm2_per_s": 1.5, "isochoric_heat_capacity_MJ_per_m3_K": 2.99, "heat_carriers": {"median_free_path_nm": 28, "median_speed_km_per_s": 2.7, "median_lifetime_ps": 9.4, "percent_of_heat_capacity_that_carries_half_the_heat": 0.73}, "frequency_below_which_heat_is_carried_cm-1": {"50%": 57, "90%": 277}, "percent_of_heat_by_frequency_cm-1": {"0 to 50": 41, "50 to 100": 32, "100 to 150": 9, "150 to 200": 3, "200 to 250": 3, "250 to 300": 3, "300 to 350": 2, "350 to 400": 2, "over 400": 5}, "percent_of_heat_by_branch": {"1": 25, "2": 25, "3": 23, "4": 3, "5": 3, "6": 3, "7 to 36": 17}, "modes_that_carry_the_most_heat": [{"branch": 3, "at": "q = (1/9, 0, 0)", "equivalent_wavevectors": 4, "frequency_cm-1": 43, "speed_km_per_s": 5.9, "lifetime_ps": 25, "percent_of_heat": 5.9}, {"branch": 2, "at": "q = (1/9, 0, 0)", "equivalent_wavevectors": 4, "frequency_cm-1": 23, "speed_km_per_s": 3.9, "lifetime_ps": 48, "percent_of_heat": 5.0}, {"branch": 3, "at": "q = (1/9, 0, 1/5)", "equivalent_wavevectors": 8, "frequency_cm-1": 53, "speed_km_per_s": 5.5, "lifetime_ps": 12, "percent_of_heat": 3.9}, {"branch": 2, "at": "q = (1/9, 0, 1/5)", "equivalent_wavevectors": 8, "frequency_cm-1": 30, "speed_km_per_s": 3.3, "lifetime_ps": 25, "percent_of_heat": 2.9}, {"branch": 1, "at": "q = (1/9, 0, 1/5)", "equivalent_wavevectors": 8, "frequency_cm-1": 26, "speed_km_per_s": 2.8, "lifetime_ps": 35, "percent_of_heat": 2.8}, {"branch": 3, "at": "q = (0, 0, 1/5)", "equivalent_wavevectors": 2, "frequency_cm-1": 33, "speed_km_per_s": 5.6, "lifetime_ps": 31, "percent_of_heat": 2.5}, {"branch": 1, "at": "q = (1/9, 0, 0)", "equivalent_wavevectors": 4, "frequency_cm-1": 21, "speed_km_per_s": 3.0, "lifetime_ps": 40, "percent_of_heat": 2.4}, {"branch": 1, "at": "q = (1/9, 1/9, 0)", "equivalent_wavevectors": 4, "frequency_cm-1": 27, "speed_km_per_s": 3.2, "lifetime_ps": 38, "percent_of_heat": 2.1}], "heat_capacity_weighted_anharmonic_linewidth_percent_of_frequency": 2.7, "cubic_forces_at_classical_thermal_displacements_percent_of_harmonic": 20, "four_phonon_percent_of_heat_carrying_phonons_scattering": 6, "tunnelling_percent_of_conductivity": 10}, "ground_state": {"method": "r²SCAN", "program": "dft", "energy_above_hull_meV_per_atom": 0, "magnetic_order": "none"}, "notes_on_the_results": {"notes": ["The conductivity would be 5% higher without four-phonon scattering, and unchanged in the relaxation-time approximation.", "Our own correction for the longest sound waves, which phono3py's mesh samples poorly, gives 13% of the conductivity.", "The grains' walls are taken to scatter every phonon. The conductivity in grains includes 0.43 W/(m K) of tunnelling, which was calculated again with the walls' scattering added to the modes' widths. The values by axis within one grain include tunnelling.", "Tunnelling isn't calculated again for the mean values without four-phonon scattering and with one isotope of each element, but is held at 0.42 W/(m K).", "By the fitted force constants, the lowest optical mode at Γ is 112 cm⁻¹, moving the atoms mostly perpendicular to c, with 91% of its kinetic energy on Th; and the lowest mode of the waves that double the cell, at the zone-boundary point q = (0, 0, 1), is 68 cm⁻¹, moving the atoms mostly perpendicular to c, with 84% of its kinetic energy on Th. A mode can be low because its atoms are heavy, so these shares needn't show which atom is held most loosely.", "A separate calculation of its harmonic spectrum, by frozen waves, found no imaginary mode at its own wavevectors."]}, "run_times": {"this_property": ["Drawing of randomly displaced supercells: 3 s on 4 vCPUs (AMD EPYC).", "r²SCAN single point, 44 runs: from 7 s (60 atoms, 6 k-points) to 17 s (60 atoms, 2×2×2 k-mesh) on 16 vCPUs (AMD EPYC), summing to 8.2 min.", "r²SCAN single point, 78 runs: from 13 s (36 atoms, 6 k-points) to 42 s (48 atoms, 2×2×2 k-mesh) on 4 vCPUs (AMD EPYC), summing to 30 min.", "r²SCAN DFPT permittivity and Born charges with their ground state (12 atoms, 75 k-points, further k-points of its own for the field's response): 16 s on 16 vCPUs (AMD EPYC).", "phono3py and FourPhonon, phonon Boltzmann transport with three-phonon scattering and randomly sampled four-phonon processes, after a fit of force constants to given forces (12 atoms, 810 three-phonon q-points): 10 min on 16 vCPUs (AMD EPYC).", "Together these used 7.0 vCPU-hours."]}}